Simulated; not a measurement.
{"formula": "Al2(B3O7)(OH)", "space_group": "Pnma", "property": "Bader charges", "method": {"name": "r²SCAN, with Bader's analysis of the density", "program": "our DFT code", "known_error": "In our tests on over 100 crystals, our DFT code's and VASP's mean charges of an element differed by 0.01 e in the median, and by about 0.3 e at most, in perchlorates, where our DFT code's match a calculation with all the electrons."}, "notes": ["Sites are numbered by element in the order of the structure's list, and are given only where an element's atoms differ by 0.05 e or more.", "A Bader charge is not an oxidation state: in a salt it's usually smaller, and in an alloy it also counts how the atoms share the space.", "Our own script averages the atoms' charges, and gives any maximum of the density on a bond between two like atoms of a non-metal or metalloid to those atoms.", "The remaining notes are on the crystal's structure and ground state.", "The gap in r²SCAN is typically 20 to 30% too narrow, by our tests."], "structure": {"cell": {"a": 7.526, "b": 10.529, "c": 8.831}, "sites": [["Al", "8d", 0.0603, 0.1147, 0.067], ["H", "4c", 0.3255, 0.25, 0.3126], ["B", "4c", 0.2674, 0.25, 0.8356], ["B", "8d", 0.2442, 0.0187, 0.7964], ["O", "4c", 0.178, 0.25, 0.9699], ["O", "4c", 0.4252, 0.25, 0.3815], ["O", "8d", 0.1179, 0.007, 0.9104], ["O", "8d", 0.1858, 0.6386, 0.2659], ["O", "8d", 0.2055, 0.0824, 0.2168]], "relaxed_in": "r²SCAN", "starting_structure": "a measured one from the Crystallography Open Database"}, "values": {"mean_charges_e": {"Al": 2.6, "H": 0.65, "B": 2.43, "O": -1.64}, "charges_of_unlike_sites_e": {"O1": -1.68, "O2": -1.51, "O3": -1.69, "O4": -1.64, "O5": -1.65}, "mean_basin_volumes_Å3": {"Al": 3.4, "H": 2.0, "B": 1.7, "O": 17.1}}, "ground_state": {"method": "r²SCAN", "program": "our DFT code", "energy_above_hull_meV_per_atom": 1, "magnetic_order": "none"}, "notes_on_the_results": {"notes": ["The basins leave out 14% of the cell, where the density is under 0.001 electrons per bohr³."]}, "run_times": {"this_property": ["Our DFT code, r²SCAN single point with Bader charges (56 atoms, 72 k-points): 81 s on 16 vCPUs (AMD EPYC)."]}}